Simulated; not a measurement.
{"formula": "Ce5AmN6", "space_group": "C2/m", "property": "plasma frequency and Fermi velocity", "method": {"name": "r²SCAN", "program": "The DFT code and BoltzTraP2 26.3.1", "known_error": "In our tests on 28 metals, its plasma frequencies missed the measured ones by 13% in the median and were mostly too high, most of all in the magnets Fe and FeSn, at 1.7 and 2.6 times the measured."}, "notes": ["BoltzTraP2 interpolated the bands from 1057 irreducible k-points. The sums over the Fermi surface are at 300 K, without spin–orbit coupling. The plasma frequency is Drude's, unscreened. All electrons are taken to have one mean free path λ, which isn't calculated. Correlations that make electrons heavier are left out.", "In reality an actinide's 5f bands are much changed by spin–orbit coupling and by correlation, which are left out, so these figures are only a rough guide wherever those bands reach the Fermi level.", "These are the figures of the magnetic order that is given, and can change much with that order.", "Where Ce's 4f states lie at the Fermi level, their correlation can make the real velocity and plasma frequency far lower.", "The remaining notes are on the crystal's structure and ground state.", "Nearly all the compounds of Am from which the hull is built are copies of like elements' compounds, so a missing competing phase is likelier than usual.", "r²SCAN leaves the 4f electron of trivalent Ce at the Fermi level, which can make an insulator a metal. A partly filled 4f shell has several states in r²SCAN, and a calculation can end in one that is up to 0.1 eV per atom above the lowest.", "A partly filled 5f shell has several states in r²SCAN, and a calculation can end in one that is up to 0.1 eV per atom above the lowest, with another gap and another ranking of the magnetic orders. In our tests, r²SCAN's volumes for metals with moments on americium ran from 4 to 15% too large. In our tests against measurement, r²SCAN bound trivalent americium too weakly, by about 0.8 eV for each Am atom, and tetravalent by 0.4. So it can make americium divalent where it really isn't.", "The ground state's moments on americium are the spins alone, without the orbital moments that spin–orbit coupling brings. In trivalent americium, the usual kind, the orbital moment cancels the spin, so americium may really have no moment.", "DFT can miss strong correlation in the 5f bands of americium, so the real states at the Fermi level may be quite different.", "r²SCAN can give a metal moments that are too large, or that the real one lacks, and can choose the wrong order."], "caution": "The crystal's structure or ground state is in some doubt; see the notes after the results.", "structure": {"cell": {"a": 6.199, "b": 10.735, "c": 6.212, "beta": 109.42}, "sites": [["Ce", "2a", 0, 0, 0], ["Ce", "4g", 0, 0.334, 0], ["Ce", "4h", 0, 0.1669, 0.5], ["Am", "2d", 0, 0.5, 0.5], ["N", "4i", 0.2434, 0, 0.7523], ["N", "8j", 0.2547, 0.3298, 0.7534]], "relaxed_in": "r²SCAN", "starting_structure": "a guess, made by putting other elements into another crystal's structure, with its cell estimated from like compounds, by learned potentials and a fit to DFT's volumes"}, "values": {"plasma_frequency_eV": 1.39, "rms_fermi_velocity_1e5_m_per_s": 1.23, "resistivity_times_mean_free_path_1e-16_ohm_m2": 34.9, "lowest_plasma_frequency_eV": 0.93, "highest_plasma_frequency_eV": 1.58, "resistivity_times_mean_free_path_along_best_axis_1e-16_ohm_m2": 27.6, "resistivity_times_mean_free_path_along_worst_axis_1e-16_ohm_m2": 72.1}, "ground_state": {"method": "r²SCAN", "program": "dft", "energy_above_hull_meV_per_atom": 2, "magnetic_order": "antiferromagnetic"}, "notes_on_the_results": {"notes": ["The plasma frequency is 1.58 eV along b, 1.57 at 3° from a and 0.93 at 3° from the normal to the ab plane, with a root mean square of 1.39. On their own k-mesh, these sums have 0.79 states per eV and atom at the Fermi level.", "The resistivity times λ is 27.6 × 10⁻¹⁶ Ω m² along b, 27.9 at 3° from a and 72.1 at 3° from the normal to the ab plane, with a harmonic mean of 34.9.", "The remaining notes are on the crystal's structure and ground state.", "In its magnetic order, a distortion shifts atoms by up to 0.01 Å, which is averaged out in the structure that is given."]}, "run_times": {"this_property": ["r²SCAN single point with band energies, 10 runs (24 atoms, 256 k-points, spin-polarised): from 8.7 min (bands at 320 k-points) to 20 min (bands at 227 k-points) on 16 vCPUs, summing to 2.3 h.", "BoltzTraP2, band interpolation and Boltzmann transport, 4 runs (24 atoms, 30 bands): from 4 s (65 irreducible k-points) to 8 s (1,057 irreducible k-points) on 4 vCPUs (AMD EPYC), summing to 24 s.", "Together these used 37 vCPU-hours."]}}